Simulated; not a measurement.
{"formula": "Bi2O2(SO4)", "space_group": "C2/c", "property": "Seebeck coefficient against doping and temperature", "of": {"carriers": "electrons"}, "method": {"name": "Boltzmann equation at a constant relaxation time, on r²SCAN's bands with spin–orbit coupling", "program": "The DFT code and BoltzTraP2 26.3.1"}, "notes": ["BoltzTraP2 interpolated the bands from 183 k-points that symmetry leaves distinct, and misses further points near the edges by about 1 meV.", "Each mass is that of one parabolic band with as many electrons and the same conductivity or Seebeck coefficient.", "The values without an axis are for grains of all orientations side by side. In so low a symmetry the axes are the conductivity's principal ones, which are found anew at each doping and temperature.", "While one sign of carrier conducts, the coefficient depends on how the relaxation time changes with energy, and not on its length. The second set of values has scattering in proportion to the density of states, which in doped crystals missed measurements by more, nearly always falling short, and sometimes had the wrong sign.", "Doping only moves the Fermi level in the static crystal's bands, which is crude at 10²¹ per cm³. Phonon drag and polarons are left out, and whether the crystal can be so doped or so heated isn't calculated.", "The remaining notes are on the crystal's structure and ground state.", "With spin–orbit coupling a gap in r²SCAN is usually too narrow, so it needn't be nearer the real one than the gap without."], "caution": "Some of these results are doubtful; see the notes after them.", "values": {"net_doping_per_cm3": [1e+18, 1e+19, 1e+20, 1e+21], "seebeck_coefficient_microvolt_per_K": {"300 K": [-524, -328, -151, -59], "600 K": [-637, -439, -250, -111], "900 K": [-710, -512, -318, -152]}, "seebeck_coefficient_with_scattering_by_density_of_states_microvolt_per_K": {"300 K": [-461, -266, -94, 9], "600 K": [-557, -359, -170, -28], "900 K": [-622, -424, -231, -73]}, "seebeck_coefficient_by_axis_microvolt_per_K": {"best conducting": {"300 K": [-526, -330, -153, -59], "600 K": [-636, -438, -248, -98], "900 K": [-700, -502, -307, -134]}, "second": {"300 K": [-518, -322, -141, -94], "600 K": [-606, -408, -216, -161], "900 K": [-763, -565, -371, -196]}, "third": {"300 K": [-531, -336, -164, -14], "600 K": [-679, -482, -296, -61], "900 K": [-666, -468, -273, -105]}}, "conductivity_over_relaxation_time_1e18_per_ohm_m_s": {"300 K": [0.021, 0.21, 1.9, 13], "600 K": [0.016, 0.16, 1.6, 11], "900 K": [0.013, 0.13, 1.2, 9.9]}, "conductivity_over_relaxation_time_by_axis_1e18_per_ohm_m_s": {"best conducting": {"300 K": [0.029, 0.29, 2.7, 19], "600 K": [0.023, 0.23, 2.2, 16], "900 K": [0.018, 0.18, 1.7, 13]}, "second": {"300 K": [0.021, 0.21, 1.9, 11], "600 K": [0.015, 0.15, 1.3, 11], "900 K": [0.011, 0.11, 1.1, 11]}, "third": {"300 K": [0.012, 0.12, 1.1, 8.1], "600 K": [0.011, 0.11, 1.1, 6.7], "900 K": [0.0095, 0.095, 0.89, 5.6]}}, "fermi_level_above_the_conduction_band_bottom_eV": {"300 K": [-0.09, -0.03, 0.05, 0.2], "600 K": [-0.25, -0.13, 0.0, 0.17], "900 K": [-0.45, -0.27, -0.08, 0.13]}, "conductivity_mass_in_electron_masses": {"300 K": [1.3, 1.4, 1.5, 2.2], "600 K": [1.7, 1.7, 1.8, 2.5], "900 K": [2.2, 2.2, 2.3, 2.8]}, "seebeck_mass_in_electron_masses": {"300 K": [1.3, 1.3, 1.3, 2.0], "600 K": [1.5, 1.5, 1.6, 2.0], "900 K": [1.8, 1.8, 1.8, 2.1]}, "highest_power_factor_over_relaxation_time_1e10_W_per_m_K2_s": {"300 K": 4.5, "600 K": 14, "900 K": 23}, "doping_at_that_power_factor_per_cm3": {"300 K": 1e+21, "600 K": 9e+20, "900 K": 1e+21}, "seebeck_coefficient_at_that_power_factor_microvolt_per_K": {"300 K": -59, "600 K": -118, "900 K": -152}, "with_a_coefficient_of_at_least_100_microvolt_per_K": {"highest_power_factor_over_relaxation_time_1e10_W_per_m_K2_s": {"300 K": 4.4}, "doping_at_that_power_factor_per_cm3": {"300 K": 1e+20}, "seebeck_coefficient_at_that_power_factor_microvolt_per_K": {"300 K": -132}}, "gap_of_these_bands_eV": 2.69}, "structure": {"cell": {"a": 14.227, "b": 4.229, "c": 8.191, "beta": 106.66}, "sites": [["Bi", "8f", 0.1678, -0.0115, 0.0833], ["S", "4e", 0, 0.4499, 0.25], ["O", "8f", 0.0084, 0.246, 0.4006], ["O", "8f", 0.09, 0.3561, 0.7826], ["O", "8f", 0.248, 0.4735, 0.622]], "relaxed_in": "r²SCAN", "starting_structure": "a calculated one from the Open Quantum Materials Database"}, "ground_state": {"method": "r²SCAN", "program": "dft", "energy_above_hull_meV_per_atom": 0, "magnetic_order": "none"}, "notes_on_the_results": {"notes": ["The bands have a gap of 2.69 eV, against a gap of 3.34 eV without spin–orbit coupling.", "Within 0.3 eV of their bottom, the conduction bands have minima at the zone-boundary point k = (1, 0, 0) (one valley) and at a point near k = (0.31, 0.29, −0.52) (4 valleys, 0.25 eV higher). Here k is in the reciprocal axes of the conventional cell. Valleys with a barrier of under 15 meV between them count as one.", "The highest power factor is sought among the dopings of 10¹⁷ to 10²¹ per cm³ that give the coefficient the carriers' own sign, and leave the Fermi level within 0.5 eV of the gap. At 300 and 900 K it is still rising at one of those limits. At 300 K its coefficient is under 100 μV/K in size, so the carriers' own conduction of heat would leave a poor thermoelectric.", "The remaining notes are on the crystal's structure and ground state.", "Without spin–orbit coupling, a wide gap in r²SCAN of an oxide of Bi is typically within about 10% of the measured edge of absorption."], "on_the_method": {"known_error": "In our only tests with gaps over 1 eV in r²SCAN, on three oxides and TiCoSb, whose gaps reach 2.2 eV, it fell short of all 14 measured coefficients, typically by a third."}}, "run_times": {"this_property": ["r²SCAN+SOC single point with band energies, 2 runs (18 atoms, 36 k-points): 29 s (bands at 58 k-points) and 65 s (bands at 165 k-points) on 16 vCPUs (AMD EPYC).", "BoltzTraP2, band interpolation and Boltzmann transport (18 atoms, 9 bands, 183 irreducible k-points): 3 s on 4 vCPUs (AMD EPYC).", "BoltzTraP2, band interpolation and search for valleys (18 atoms, 9 bands, 183 irreducible k-points): 2 s on 4 vCPUs (AMD EPYC).", "Together these used 25 vCPU-minutes."]}}